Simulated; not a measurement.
{"formula": "C10H8Ag3ClN2O4S2", "space_group": "C2/c", "property": "spin–orbit splittings at the band edges", "method": {"name": "r²SCAN with spin–orbit coupling", "program": "dft", "known_error": "In our tests on 11 semiconductors with no atom heavier than tellurium, r²SCAN's split-off energies were typically 5% under the measured ones (in Carrier and Wei, arXiv:cond-mat/0403409), while its gaps are usually too narrow, and its spin splittings have had only one test against measurement (Sakano et al., arXiv:1205.3005)."}, "notes": ["The bands, and so the gap, were made self-consistent with spin–orbit coupling, with no atom moved.", "The crystal has an inversion, which with time reversal keeps every level twofold, so no band's spins are split.", "Coordinates of k are in the reciprocal axes of the conventional cell.", "The remaining notes are on the crystal's structure and ground state.", "r²SCAN+rVV10 puts Cu's and Ag's filled d levels too high, so such a compound's gap is typically 0.6 to 1.1 eV too narrow, and can close."], "structure": {"cell": {"a": 9.81, "b": 23.28, "c": 6.771, "beta": 113.69}, "sites": [["Ag", "4e", 0, 0.0551, 0.25], ["Ag", "8f", 0.123, 0.4674, 0.1436], ["C", "8f", -0.0044, 0.2835, 0.5178], ["C", "8f", 0.0748, 0.3361, 0.0404], ["C", "8f", 0.1497, 0.3843, 0.5637], ["C", "8f", 0.1504, 0.2825, 0.6103], ["C", "8f", 0.2291, 0.3332, 0.6348], ["O", "8f", 0.0557, 0.1481, 0.6236], ["O", "8f", 0.1197, 0.0761, 0.8944], ["N", "8f", 0.0002, 0.3855, 0.4829], ["H", "8f", 0.0675, 0.2443, 1.0006], ["H", "8f", 0.1503, 0.166, 0.2958], ["H", "8f", 0.1951, 0.3401, 0.1078], ["H", "8f", 0.2082, 0.2421, 0.6621], ["S", "8f", 0.2383, 0.4493, 0.5556], ["Cl", "4e", 0, 0.8879, 0.25]], "relaxed_in": "r²SCAN+rVV10", "starting_structure": "a measured one from the Crystallography Open Database"}, "values": {"r²SCAN_gap_without_the_coupling_eV": 2.3, "r²SCAN_gap_with_the_coupling_eV": 2.29, "valence_top_at": "near k = (0.5, 0.17, 0)", "conduction_bottom_at": "near k = (0.29, 0, 0.31)", "valence_spin_splitting_meV": 0, "valence_spin_splitting_coefficient_α_eV_Å": 0, "conduction_spin_splitting_meV": 0, "conduction_spin_splitting_coefficient_α_eV_Å": 0}, "ground_state": {"method": "r²SCAN+rVV10", "program": "dft", "energy_above_hull_meV_per_atom": 508, "magnetic_order": "none"}, "notes_on_the_results": {"notes": ["Without the coupling, neither edge is a threefold level that lies clear of the other bands, so no split-off energy is given.", "The remaining notes are on the crystal's structure and ground state.", "Its volume ends 7% smaller and its cell's c ends 6% shorter than in the measured structure from which it began. The calculation leaves out thermal and zero-point expansion."]}, "run_times": {"this_property": ["r²SCAN single point, 2 runs (60 atoms): 10 s (15 k-points) and 18 s (63 k-points) on 16 vCPUs (AMD EPYC).", "r²SCAN single point with band energies, 3 runs (60 atoms, 15 k-points): from 22 s (bands at 30 k-points) to 35 s (bands at 59 k-points) on 16 vCPUs (AMD EPYC), summing to 88 s.", "r²SCAN+SOC single point with band energies (60 atoms, 15 k-points, with a search for the band edges over many further k-points): 49 s on 16 vCPUs (AMD EPYC).", "Together these used 44 vCPU-minutes."]}}